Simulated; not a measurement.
{"formula": "Cu2AuSi", "space_group": "Pmm2", "property": "relaxed structure and formation energy", "method": {"name": "r²SCAN", "program": "our DFT code", "known_error": "On alloys and other crystals with few anions or none in our tests, it missed measured formation enthalpies by 0.05 eV per atom and volumes by 1.5% on average. Its competing phases and elements may have used any of our builds. Put on one zero, their energies agreed within 0.13 meV per atom in nine of ten, but about one magnetic run in fifty ended in another state."}, "notes": ["A learned potential took the relaxation's first steps, and DFT finished it. No distortion of lower symmetry was looked for, except any that an order of spins or orbitals brings, so the crystal may be unstable against one.", "The values with spin–orbit coupling rest on a further run, with no atom moved. All the others leave it out. In our tests on six compounds, our DFT code and VASP differed by 0.01 eV per atom on average in the coupling's effect on the formation energy.", "The hull is built from a list of measured and predicted phases of these elements, in the same method. Most of those were relaxed by a learned potential and then loosely by DFT, which in a few left the potential's cell as it was.", "In our tests the cohesive energies of 22 transition metals missed by 0.4 eV per atom on average, and a compound carries its elements' errors in proportion.", "The states at the Fermi level are averaged over about 0.1 eV.", "A label such as Cu1 counts that element's sites, in the structure's order.", "The formation energy is relative to fcc Cu, fcc Au and diamond Si.", "Our list of phases has no other structure of this formula, so none was compared."], "values": {"formation_energy_eV_per_atom": 0.041, "energy_above_hull_meV_per_atom": 98, "cohesive_energy_eV_per_atom": 3.93, "band_gap_eV": 0.0, "states_at_fermi_level_per_eV_per_atom": 0.28, "unenhanced_sommerfeld_coefficient_mJ_per_K2_per_mol_of_atoms": 0.66, "density_g_per_cm3": 10.75, "volume_Å3_per_atom": 13.6, "magnetic_order": "none", "formation_energy_with_spin_orbit_eV_per_atom": 0.03, "band_gap_with_spin_orbit_eV": 0.0, "states_at_fermi_level_with_spin_orbit_per_eV_per_atom": 0.28, "dimensions_of_bonding": 3, "is_polar": true, "nearest_neighbours_Å": {"Cu–Cu": 2.48, "Cu–Si": 2.48, "Au–Si": 2.62}, "neighbours": {"Cu1": "4 Cu (2 at 2.48 and 2 at 2.86 Å), 4 Si at 2.58 Å and 4 Au (2 at 2.67 and 2 at 2.77 Å) [anticuboctahedron]", "Cu2": "4 Si (2 at 2.48 and 2 at 2.97 Å), 4 Cu (2 at 2.48 and 2 at 2.86 Å) and 4 Au at 2.69 Å [anticuboctahedron]", "Au": "2 Si at 2.62 Å, 8 Cu (2 at 2.67, 4 at 2.69 and 2 at 2.77 Å) and 2 Au at 2.86 Å [anticuboctahedron]", "Si": "8 Cu (2 at 2.48, 4 at 2.58 and 2 at 2.97 Å), 2 Au at 2.62 Å and 2 Si at 2.86 Å [anticuboctahedron]"}, "lowest_mixture_of_other_formulas": [{"formula": "Cu4Si", "space_group": "P2_13", "share_of_atoms": 0.625, "formation_energy_eV_per_atom": -0.081, "structure_is_from": "our own calculations"}, {"formula": "Au4Si", "space_group": "I-42m", "share_of_atoms": 0.312, "formation_energy_eV_per_atom": -0.019, "structure_is_from": "OQMD"}, {"formula": "Si", "share_of_atoms": 0.062}], "energy_above_that_mixture_meV_per_atom": 98}, "structure": {"cell": {"a": 2.864, "b": 4.109, "c": 4.621}, "sites": [["Cu", "1a", 0, 0, 0], ["Cu", "1b", 0, 0.5, 0.3001], ["Au", "1c", 0.5, 0, 0.5122], ["Si", "1d", 0.5, 0.5, 0.8626]], "relaxed_in": "r²SCAN", "before_relaxation": {"source": "a calculated one from the Alexandria database", "space_group": "Pmm2", "cell": {"a": 2.867, "b": 4.182, "c": 4.691}, "sites": [["Cu", "1a", 0, 0, 0], ["Cu", "1b", 0, 0.5, 0.2995], ["Au", "1c", 0.5, 0, 0.5111], ["Si", "1d", 0.5, 0.5, 0.8594]]}}, "notes_on_the_results": {"notes": ["No lower state came from starting with parallel spins."]}, "run_times": {"relaxation_and_ground_state": ["The learned potential PET-MAD, first guess at the structure, which DFT may not use (4 atoms): 10 s on 4 vCPUs (Intel Xeon).", "Our DFT code, r²SCAN single point, 4 runs (4 atoms): from 4 s (168 k-points, spin-polarised) to 15 s (588 k-points, spin-polarised, light settings) on 4 vCPUs (AMD EPYC), summing to 30 s.", "Our DFT code, r²SCAN relaxation (4 atoms, 700 k-points, 6 steps): 9 s on 4 vCPUs (AMD EPYC).", "Our DFT code, r²SCAN relaxation (4 atoms, 3,740 k-points, 7 steps): 19 s on 16 vCPUs (Intel Xeon).", "Our DFT code, r²SCAN single point with band energies (4 atoms, 784 k-points, bands at 584 k-points): 14 s on 4 vCPUs (AMD EPYC).", "Our DFT code, r²SCAN single point with density of states (4 atoms, 2,744 k-points): 26 s on 4 vCPUs (AMD EPYC).", "Our DFT code, r²SCAN+SOC single point with density of states (4 atoms, 2,744 k-points): 50 s on 16 vCPUs (Intel Xeon).", "Together these used 24 vCPU-minutes."]}}